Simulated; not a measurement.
{"formula": "GdYbSe3", "space_group": "Cmcm", "property": "electric field gradients and quadrupole couplings", "method": {"name": "r²SCAN+rVV10", "program": "dft", "known_error": "In our tests on 74 crystals, none a known magnet or with a U, 83 quadrupole couplings lay typically 10% from the measured ones, but small ones can be far off, and in four salts with nearly degenerate d orbitals Fe's Mössbauer splittings were mostly 1.6 to 3 times too large."}, "notes": ["The gradients are for atoms at rest. Vzz is the tensor's principal value of largest size. A coupling is the size of eQVzz/h, for the isotope's tabulated quadrupole moment Q (Stone, IAEA, INDC(NDS)-0833, 2021). A site's number counts its element's sites in the structure's order.", "Spin–orbit coupling is left out, which can move the gradients at and beside Gd and Yb. In our tests it moved some heavy elements' by next to nothing, and Bi's in Bi₂Se₃ by over half.", "The gradient at Gd is less sure than the known error says: in our tests on three metals, Gd's was 0.4 to 1.6 times the measured one.", "The gradients are those of the magnetic state, whose order, uneven filling of the orbitals or slight distortion can give a site a gradient or an asymmetry that the structure's symmetry forbids. Where it makes a site's atoms differ, the largest is given. An NQR line leaves out the hyperfine field of that order, which would split it.", "The remaining notes are on the crystal's structure and ground state.", "r²SCAN binds trivalent Yb too weakly, by about 0.6 eV for each Yb atom beyond its usual error, and divalent YbCl₂ by 0.4, in our tests against measurement. It also puts Yb's filled 4f levels too high, which narrows the gap of a compound of divalent Yb or closes it.", "r²SCAN+rVV10 can give a metal moments that are too large, or that the real one lacks, and can choose the wrong order."], "caution": "Some of these results are doubtful; see the notes after them.", "structure": {"cell": {"a": 3.961, "b": 13.041, "c": 9.836}, "sites": [["Gd", "4c", 0, 0.2506, 0.25], ["Yb", "4a", 0, 0, 0], ["Se", "4c", 0, 0.9077, 0.25], ["Se", "8f", 0, 0.3537, 0.5692]], "relaxed_in": "r²SCAN+rVV10", "starting_structure": "a guess, made by putting other elements into another crystal's structure, and relaxing or resizing it with learned potentials"}, "values": {"sites": {"Gd": {"Vzz_1e21_V_per_m2": -10.5, "asymmetry": 0.86, "Vzz_axis": "along a", "isotope": "155Gd", "quadrupole_coupling_size_MHz": 323, "highest_NQR_line_MHz": 181}, "Yb": {"Vzz_1e21_V_per_m2": null}, "Se1": {"Vzz_1e21_V_per_m2": -3.23, "asymmetry": 0.57}, "Se2": {"Vzz_1e21_V_per_m2": 3.63, "asymmetry": 0.12}}}, "ground_state": {"method": "r²SCAN+rVV10", "program": "dft", "energy_above_hull_meV_per_atom": 43, "magnetic_order": "antiferromagnetic"}, "notes_on_the_results": {"notes": ["In 10²¹ V/m², Vzz comes out as +5.47 (asymmetry 0.12) at Yb. That isn't given as a value, since the f shell may be partly filled, and this calculation can't be relied on for which of its orbitals are filled.", "At Se1 and Se2, a coarser mesh of k-points may change the gradient by up to a quarter, or by 0.04 × 10²¹ V/m² where it is small.", "Where the asymmetry is near 1, Vzz's sign and axis say little.", "The remaining notes are on the crystal's structure and ground state.", "With an open 4f shell on Yb, the crystal may really have a gap: in our tests r²SCAN left none in NaYbS₂, to which HSE06 gave 2.2 eV.", "Spin–orbit coupling takes the ground state's density of states at the Fermi level from 0.36 to 0.49 per eV per atom."]}, "run_times": {"this_property": ["r²SCAN+rVV10 single point with electric field gradients, 2 runs (20 atoms, spin-polarised): 16 min (180 k-points) and 63 min (400 k-points) on 16 vCPUs (Intel Xeon).", "r²SCAN+rVV10 single point with electric field gradients (20 atoms, 400 k-points, spin-polarised): 50 min on 32 vCPUs (Intel Xeon).", "Together these used 48 vCPU-hours."]}}